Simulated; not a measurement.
{"formula": "Ag2CdPuO6", "space_group": "R-3", "property": "relaxed structure and formation energy", "method": {"name": "r²SCAN", "program": "dft", "known_error": "On compounds of Pa to Cm in our tests, with or without rVV10, it missed over 50 measured formation enthalpies by 0.07 to 0.08 eV per atom and 147 volumes by 2.2% on average."}, "notes": ["A learned potential took the relaxation's first steps, and DFT finished it. No distortion of lower symmetry was looked for, except any that an order of spins or orbitals brings, so the crystal may be unstable against one.", "The hull is built from a list of measured and predicted phases of these elements, in the same method. Most of those were relaxed by a learned potential and then loosely by DFT, which in a few left the potential's cell as it was.", "In our tests the cohesive energies of 22 transition metals missed by 0.4 eV per atom on average, and a compound carries its elements' errors in proportion.", "In our tests the cohesive energies of Th to Cm missed by up to 1 eV per atom.", "The density takes Pu's mass number as 244.", "The states at the Fermi level are averaged over about 0.1 eV.", "Our list of phases has no other structure of this formula, so none was compared.", "A partly filled 5f shell has several states in r²SCAN, and a calculation can end in one that is up to 0.1 eV per atom above the lowest, with another gap and another ranking of the magnetic orders.", "The moments on plutonium are the spins alone, without the orbital moment, which opposes the spin and is usually as large or larger. The real moments on plutonium, and their order, may be quite different, or they may vanish.", "Plutonium has no stable isotope, so this crystal is radioactive.", "r²SCAN puts the filled 5f levels of plutonium too high and the empty ones too low, which can close a gap, and then makes its magnetic order unreliable.", "Without a U, r²SCAN can turn an insulating oxide or halide with moments into a metal.", "r²SCAN can give a metal moments that are too large, or that the real one lacks, and can choose the wrong order."], "structure": {"cell": {"a": 5.691, "c": 14.435}, "sites": [["Ag", "6c", 0, 0, 0.2552], ["Cd", "3a", 0, 0, 0], ["Pu", "3b", 0, 0, 0.5], ["O", "18f", 0.0294, 0.4013, 0.2471]], "relaxed_in": "r²SCAN", "before_relaxation": {"source": "a calculated one from the Alexandria database", "space_group": "R-3", "cell": {"a": 5.754, "c": 14.77}, "sites": [["Ag", "6c", 0, 0, 0.255], ["Cd", "3a", 0, 0, 0], ["Pu", "3b", 0, 0, 0.5], ["O", "18f", 0.0309, 0.4039, 0.2466]]}}, "values": {"formation_energy_eV_per_atom": -1.299, "energy_above_hull_meV_per_atom": 102, "cohesive_energy_eV_per_atom": 4.01, "band_gap_eV": 0.0, "states_at_fermi_level_per_eV_per_atom": 0.41, "unenhanced_sommerfeld_coefficient_mJ_per_K2_per_mol_of_atoms": 0.96, "density_g_per_cm3": 8.22, "volume_Å3_per_atom": 13.49, "magnetic_order": "ferromagnetic", "kind_of_order_is_decided_in_this_method": true, "net_moment_μB_per_formula_unit": 2.0, "formation_energy_with_spin_orbit_eV_per_atom": -1.369, "band_gap_with_spin_orbit_eV": 0.0, "states_at_fermi_level_with_spin_orbit_per_eV_per_atom": null, "dimensions_of_bonding": 3, "is_polar": false, "nearest_neighbours_Å": {"Pu–O": 2.0, "Ag–O": 2.21, "Cd–O": 2.27}, "neighbours": {"Ag": "6 O (3 at 2.21 and 3 at 2.88 Å) [3 more O at 3.09 Å]", "Cd": "6 O at 2.27 Å [CdO₆ octahedron]", "Pu": "6 O at 2.00 Å [PuO₆ octahedron]", "O": "1 Pu at 2.00 Å, 2 Ag at 2.21 and 2.88 Å and 1 Cd at 2.27 Å"}, "shortest_distances_of_other_pairs_Å": {"Ag–Cd": 3.47, "Ag–Pu": 3.53, "Ag–Ag": 3.99}, "lowest_mixture_of_other_formulas": [{"formula": "Ag2CdO4", "space_group": "I4_1/a", "share_of_atoms": 0.7, "formation_energy_eV_per_atom": -0.468, "structure_is_by_analogy": true}, {"formula": "PuO2", "space_group": "Fm-3m", "share_of_atoms": 0.3, "formation_energy_eV_per_atom": -3.581, "structure_is_from": "the Materials Project"}], "energy_above_that_mixture_meV_per_atom": 102}, "notes_on_the_results": {"notes": ["The values with spin–orbit coupling rest on a further run, with no atom moved and the spins started along c. All the others leave it out. With Pa to Cm we haven't tested the coupling's effect on the formation energy against measurement, and it can differ much between functionals and between programs. The states vary steeply with energy near the Fermi level, so their average can be far from the density at that level itself.", "Through its 6 O, Ag shares a face with 1 Pu, edges with 3 Ag and 3 Cd, and corners with 3 Pu. Through its 6 O, Cd shares edges with 6 Ag, and corners with 6 Pu. Through its 6 O, Pu shares faces with 2 Ag, and corners with 6 Ag and 6 Cd.", "The formation energy is relative to fcc Ag, hcp Cd, distorted δ-Pu (not its usual form, antiferromagnetic in r²SCAN, unlike the real metal) and O₂ molecules."]}, "run_times": {"relaxation_and_ground_state": ["The learned potential PET-OMat, first guess at the structure, which DFT may not use (10 atoms): 8 s on 4 vCPUs (AMD EPYC).", "r²SCAN single point, 6 runs (10 atoms): from 8 s (6×6×6 k-mesh, light settings) to 28 s (6×6×6 k-mesh, spin-polarised, light settings) on 4 vCPUs (AMD EPYC), summing to 1.8 min.", "r²SCAN single point, 27 runs (spin-polarised): from 9 s (20 atoms, 108 k-points, light settings) to 63 s (20 atoms, 392 k-points) on 16 vCPUs (AMD EPYC), summing to 10 min.", "r²SCAN relaxation, 2 runs (10 atoms, 7×7×7 k-mesh, spin-polarised): 31 s (5 steps) and 45 s (7 steps) on 16 vCPUs (AMD EPYC).", "r²SCAN single point with band energies, 2 runs (10 atoms, 784 k-points, spin-polarised): 28 s (bands at 14 k-points) and 43 s (bands at 294 k-points) on 16 vCPUs (AMD EPYC).", "r²SCAN single point with density of states (10 atoms, 5×5×5 k-mesh, 10×10×10 k-mesh for the density of states, spin-polarised): 11 s on 16 vCPUs (AMD EPYC).", "r²SCAN+SOC single point with density of states (10 atoms, 5×5×5 k-mesh, 10×10×10 k-mesh for the density of states): 46 s on 16 vCPUs (AMD EPYC).", "Together these used 3.7 vCPU-hours."]}}